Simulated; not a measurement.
{"formula": "Ba2Mn(AsO4)2", "space_group": "P2_1/c", "property": "magnetic ground state among collinear orders", "method": {"name": "r²SCAN+U (U = 1.7 eV on Mn)", "program": "dft", "known_error": "On oxides and halides with a U in our tests, it told rightly whether a magnet has a net moment or is an antiferromagnet in 158 of 184, missed measured ordered moments by 0.3 μB on average, and gave an order to 10 of 11 that really have none. Its competing phases and elements may have used one too. Put on one zero, their energies agreed within 0.13 meV per atom in nine of ten, but about one magnetic run in fifty ended in another state."}, "notes": ["The moments are spins alone, and a site's is that within a sphere whose radius is about 0.4 of its atom's shortest bond.", "In our tests on oxides of divalent Mn or Ni, the gap in r²SCAN with a U was mostly too narrow, by up to 1.8 eV."], "caution": "Some of these results are doubtful; see the notes after them.", "values": {"magnetic_order": "antiferromagnetic", "kind_of_order_is_decided_in_this_method": true, "net_moment_μB_per_formula_unit": 0.0, "site_moments_μB": {"Mn": [4.21, -4.21]}, "list_of_orders": [{"order": "the ground state's order (spins opposed in none of the Mn–Mn pairs at 5.23 Å, all at 5.50 Å and all at 5.93 Å)", "energy_meV_per_magnetic_atom": -2.2}, {"order": "spins opposed in none of the Mn–Mn pairs at 5.23 Å, all at 5.50 Å and half at 5.93 Å", "energy_meV_per_magnetic_atom": -1.8}, {"order": "spins opposed in all of the Mn–Mn pairs at 5.23 Å, 1/3 at 5.50 Å and all at 5.93 Å", "energy_meV_per_magnetic_atom": -1.7}, {"order": "spins opposed in all of the Mn–Mn pairs at 5.23 Å, 2/3 at 5.50 Å and all at 5.93 Å", "energy_meV_per_magnetic_atom": -1.6}, {"order": "parallel spins", "energy_meV_per_magnetic_atom": 0}]}, "structure": {"cell": {"a": 5.5, "b": 9.219, "c": 17.485, "beta": 107.91}, "sites": [["Ba", "4e", 0.0285, 0.1637, 0.2683], ["Ba", "4e", 0.1886, 0.6983, 0.9796], ["Mn", "4e", 0.4085, 0.0173, 0.1379], ["As", "4e", 0.1793, 0.0925, 0.9237], ["As", "4e", 0.4214, 0.1045, 0.6626], ["O", "4e", 0.1207, 0.6463, 0.6296], ["O", "4e", 0.2093, 0.103, 0.0217], ["O", "4e", 0.2446, 0.0346, 0.5736], ["O", "4e", 0.2357, 0.5731, 0.3898], ["O", "4e", 0.265, 0.6079, 0.8317], ["O", "4e", 0.3059, 0.2278, 0.1719], ["O", "4e", 0.3793, 0.0037, 0.7387], ["O", "4e", 0.3903, 0.2025, 0.8992]], "relaxed_in": "r²SCAN+U (U = 1.7 eV on Mn)", "starting_structure": "a calculated one from the Materials Project"}, "ground_state": {"method": "r²SCAN+U", "program": "dft", "energy_above_hull_meV_per_atom": 5}, "notes_on_the_results": {"notes": ["By their coarse meshes of k-points, the list's energies can be several meV off.", "Spins are parallel out to 5.23 Å, and opposed in all of the Mn–Mn pairs at 5.50 Å and in all at 5.93 Å. The spins form (102) layers 1.4 to 2.5 Å apart, two up and two down.", "This is the lowest state found from 13 collinear starts. The list's distances and energies, per Mn, are from rougher runs with fewer k-points, on the structure relaxed from parallel spins. With the full k-points, and relaxed only where that promised a gain, this state lies 2.2 meV per Mn below parallel spins. Relaxing this order promised next to no gain, so its structure is the one to which the parallel start relaxed. The list leaves out further states, from −1.5 up."]}}